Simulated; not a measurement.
{"formula": "C8H2Ni2O6", "space_group": "R-3", "property": "Bader charges", "method": {"name": "r²SCAN+rVV10, with Bader's analysis of the density", "program": "our DFT code", "known_error": "In our tests on over 100 crystals, our DFT code's and VASP's mean charges of an element differed by 0.01 e in the median, and by about 0.3 e at most, in perchlorates, where our DFT code's match a calculation with all the electrons."}, "notes": ["Sites are numbered by element in the order of the structure's list, and are given only where an element's atoms differ by 0.05 e or more.", "A Bader charge is not an oxidation state: in a salt it's usually smaller, and in an alloy it also counts how the atoms share the space.", "Our own script averages the atoms' charges, and gives any maximum of the density on a bond between two like atoms of a non-metal or metalloid to those atoms.", "The remaining notes are on the crystal's structure and ground state.", "Without a U, the gap in r²SCAN+rVV10 of a compound with moments on an open d shell can be several times too narrow.", "r²SCAN+rVV10 can choose the wrong magnetic order, or give one to a crystal that really has none."], "structure": {"cell": {"a": 25.663, "c": 6.705}, "sites": [["Ni", "18f", 0.0183, 0.3052, 0.1863], ["H", "18f", 0.0306, 0.526, 0.1504], ["C", "18f", 0.0044, 0.4584, 0.3753], ["C", "18f", 0.0118, 0.4188, 0.2325], ["C", "18f", 0.0133, 0.5574, 0.422], ["C", "18f", 0.017, 0.5146, 0.3043], ["O", "18f", -0.0002, 0.3665, 0.2935], ["O", "18f", 0.0275, 0.6102, 0.3366], ["O", "18f", 0.0292, 0.4357, 0.0572]], "relaxed_in": "r²SCAN+rVV10", "starting_structure": "a measured one from the Crystallography Open Database"}, "values": {"mean_charges_e": {"Ni": 1.35, "H": 0.1, "C": 0.56, "O": -1.23}, "charges_of_unlike_sites_e": {"C1": -0.03, "C2": 1.64, "C3": 0.64, "C4": -0.01}, "mean_basin_volumes_Å3": {"Ni": 10.8, "H": 5.8, "C": 9.0, "O": 14.1}}, "ground_state": {"method": "r²SCAN+rVV10", "program": "our DFT code", "energy_above_hull_meV_per_atom": 270, "magnetic_order": "antiferromagnetic"}, "notes_on_the_results": {"notes": ["The basins leave out 55% of the cell, where the density is under 0.001 electrons per bohr³."]}, "run_times": {"this_property": ["Our DFT code, r²SCAN+rVV10 single point with Bader charges (54 atoms, 54 k-points, spin-polarised): 3.4 min on 16 vCPUs (AMD EPYC)."]}}